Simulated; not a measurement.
{"formula": "Sr2CuGeSi2", "space_group": "Fmmm", "property": "optical response and colour of a metal", "method": {"name": "r²SCAN", "program": "dft", "known_error": "In our tests on 21 metals, its reflectance near 633 nm missed the measured one by 4 percentage points in the median, but by 19 to 28 in copper, TiN and AuAl₂, and in an earlier test by 38 in VN."}, "notes": ["The spectrum is that of independent particles, without local fields or spin–orbit coupling. The free electrons' damping isn't calculated, but taken as 0.1 eV. The transitions between bands are smeared by 0.1 eV, and their lifetimes, which would smooth peaks and dips, are left out.", "A reflectance is a flat surface's at normal incidence, and the colour is that of its mirror reflection in daylight. They and ε are means over polarisations. The film is free-standing and has that mean ε, and the sunlight is AM1.5G. The sphere is far smaller than the wavelength, and a value for a range is a mean over photon energy. The dip is the lowest clear local minimum from 390 to 750 nm, and its place is only rough.", "The lowest plasmon is taken as the first energy at which ε₁ rises through zero with an ε₂ under 2, or under 5 if that zero is sharp. The strongest peak of energy loss can lie far higher. Over 8 eV ε₁ often grazes zero, so the plasmon can be many eV wide, and another zero could have counted. Its energy hasn't been tested against measurement."], "values": {"unscreened_plasma_energy_of_free_electrons_eV": 1.75, "least_unscreened_plasma_energy_over_polarisations_eV": 1.31, "polarisation_of_plasmon_and_onset": "along a", "lowest_plasmon_eV": 13.11, "interband_onset_eV": null, "reflectance_percent": {"450 nm": 45, "550 nm": 42, "633 nm": 39, "650 nm": 39}, "permittivity_at_633_nm": {"ε1": 12, "ε2": 13}, "dip_in_reflectance": {"wavelength_nm": 400, "reflectance_percent": 41}, "interband_ε2": {"0.5 eV": 13, "0.75 eV": 14, "1 eV": 17, "1.25 eV": 8.5, "1.5 eV": 9.6, "2 eV": 14, "3 eV": 12, "5 eV": 7.2}, "colour_CIELAB": {"L*": 71, "a*": -2, "b*": -3, "C*": 4}, "sunlight_absorbed_by_an_opaque_piece_percent": 59, "daylight_through_a_10_nm_film_percent": 28, "width_of_hyperbolic_range_eV": 0.0, "absorption_of_a_small_sphere_in_water_um2_per_um3": {"400 to 700 nm": 11, "700 to 1350 nm": 5.4}, "mean_interband_ε2_from_800_to_2500_nm": 12}, "structure": {"cell": {"a": 8.272, "b": 9.325, "c": 14.317}, "sites": [["Sr", "8f", 0.25, 0.25, 0.25], ["Sr", "8h", 0, 0.2438, 0], ["Cu", "8i", 0, 0, 0.3374], ["Ge", "8i", 0, 0, 0.1685], ["Si", "16n", 0.2436, 0, 0.4174]], "relaxed_in": "r²SCAN", "starting_structure": "a calculated one from the Open Quantum Materials Database"}, "ground_state": {"method": "r²SCAN", "program": "dft", "energy_above_hull_meV_per_atom": 0, "magnetic_order": "none"}, "notes_on_the_results": {"notes": ["The free electrons' plasma energy is 1.75 eV (2.1 along a, 1.3 along b and 1.8 along c). The plasmon is given for light polarised along a, where the crystal conducts best. That polarisation's ε₁ first rises through zero at 0.43 eV, but with an ε₂ of 18 that is too damped to count as a plasmon. The lowest zero that is sharp, or has little loss, is the plasmon at 13.11 eV.", "Up to 8 eV, the mean ε₂ of the transitions between bands has local peaks of 19 at 0.9 eV and 17 at 2.4 eV. For light polarised along a, the ε₂ of the transitions between bands is already over 1 at 0.3 eV, the lowest energy that is looked at, so no onset is given. A clear window, in which it stays under 1 just above the plasmon, is looked for only where the plasmon lies under 5 eV.", "At 633 nm, by axis, ε is 15 + 18i along a, 5.8 + 4.3i along b and 16 + 17i along c. Depending on the polarisation, it reflects 47% along a, 24% along b and 47% along c, a contrast of 24 points by the unrounded values.", "The absorption of a small sphere of it in water has no strong, clear peak between 0.5 and 5 eV, but rises to 64 μm² per μm³ by 5 eV. The sphere's plasmon needs ε₁ near −3.5 and a small ε₂.", "From 3.36 eV to 6.11 eV, ε₁ is negative for one polarisation and positive for another, and that is the widest of several such stretches. But to count as hyperbolic it has to be larger in size than ε₂ in both, and no such range is 0.05 eV wide. Within that stretch it comes nearest at 4.48 eV, where ε is −2.8 + 8.6i along a, 3.2 + 7.6i along b and −3.8 + 8.8i along c."]}, "run_times": {"this_property": ["r²SCAN single point with independent-particle optics (12 atoms, 243 k-points, 98 empty bands): 33 min on 4 vCPUs (AMD EPYC)."]}}